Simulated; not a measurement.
{"material": "amorphous SiO₂/largely crystalline HfO₂ with an oxide layer of 75% Ga and 25% Y", "family": "dipole layers between amorphous silica and largely crystalline hafnia", "design": {"dopant": "Ga", "codopant": "Y", "share": 25}, "added_cations_1e14_per_cm2": {"Ga": 5.44, "Y": 1.81}, "method": "Learned potentials made this structure. NEP89 quenched the two films, and PET-MAD relaxed them, and then, with every mass set to 25 u, melted the middle of the stack at 5000 K, held it at 3200 K for 4.5 ps, cooled it to 1400 K in 9 ps and then to 100 K, and relaxed it. r²SCAN at 500 eV (PAW, Γ point, dipole correction) then relaxed it for up to 12 steps, towards 0.12 eV/Å. Atoms tagged 0 stayed where the potentials put them, and those tagged 2 moved as one body. The undoped stacks' and crystalline oxides' values were calculated beforehand in the DFT code, with the same PAW files. A threshold shift is the vacuum step of a blank, which is the same stack with a layer of HfO₂, less this stack's.", "check_against_measurements": "This method missed its check: for six elements, differences between mean shifts were 0.32 V off, where 0.25 was allowed and predicting no change gives 0.44. That supports a large change's direction, and not its size. The other quantities are unchecked. No measured shift was compared for Ga. Measured with Y alone, in other stacks: −0.14 V for 0.1 nm of its oxide, and −0.22 V for 0.7 nm (Zheng et al., IEEE Transactions on Electron Devices, 2022).", "limits": "There is no silicon channel, gate metal or fixed charge, and the layer was put at the interface by hand. The potentials have no explicit long-range electrostatics. PET-MAD's energies favour large dipoles more than r²SCAN's do, so it probably exaggerates differences between layers. The slab's free faces can set its gap. The melt's height is fixed by an assumed volume for each oxide, which the added thickness mostly repeats.", "note": "This is one small glass. Its step scatters from glass to glass by 0.6 to 1.2 V, depending on the layer, so only the mean of many is a prediction. A state's shares are as the DFT code divides it among the atoms, and another division would give other shares.", "zero_of_the_shifts": "The blank only adds HfO₂ to HfO₂, which should shift nothing, yet its vacuum step lies 0.26 ± 0.05 V from that of the stack with no layer, for an unknown cause. So the zero of these shifts is unsure by about that much, and those from the blank were mostly more negative than the measured ones. This layer's mean shift is negative from the blank and positive from the stack with no layer, so the calculation doesn't show which way it moves a threshold.", "threshold_shift_of_all_cells_V": {"mean": -0.03, "standard_error": 0.063, "cells": 128, "mean_from_the_stack_with_no_layer": 0.234}, "r2SCAN": {"vacuum_step_hafnia_less_silica_eV": 0.651, "slab_gap_eV": 3.317, "highest_filled_state_shares": {"Si": 0.0, "O": 0.95, "Hf": 0.04, "Ga": 0.0, "Y": 0.01}, "lowest_empty_state_shares": {"Si": 0.02, "O": 0.43, "Hf": 0.41, "Ga": 0.14, "Y": 0.01}, "threshold_shift_V": -1.047, "largest_force_left_eV_per_angstrom": 0.065, "dopants": {"Ga": {"effective_coordination_number": 4.2, "oxygen_bond_angstrom": 1.877, "share_of_its_oxygens_on_Si": 0.2, "share_of_its_oxygens_on_Hf": 0.95}, "Y": {"effective_coordination_number": 5.77, "oxygen_bond_angstrom": 2.273, "share_of_its_oxygens_on_Si": 0.17, "share_of_its_oxygens_on_Hf": 0.92}}, "Si_O_Si_bridges": 40, "oxygens_on_one_Si": 17, "O_O_bonds": 0}, "structure_from_the_learned_potentials": {"cell_angstrom": [10.5, 10.5, 30.0], "elements": "Si O O Si Si Si Si O O Si Si O Si O O O O O O Si O O Si O O O O Si O Si O Si O O O O O O Si O O O Si O Si O Si Si O Si O Si Si O O Si O O O O O O O Si O Si O O O O O O O O O O Hf O O O O O O Hf Hf O Hf Hf Hf Hf O Hf O O Hf Hf Hf O O O O O O Hf Hf O O O O O O O Hf O O Hf O O O O O Hf O Hf O O O O O O O Hf O Hf O Hf Hf O O O Hf O Hf Hf O Ga Ga O Ga O O O Y Ga O O O Ga O O O Y O Ga", "tags": "11100111110010101000110110011010100010101011100001110010100110110111010111121121121111111211121121112122112111212211122121112212122112112111221111111111111111111111", "positions_angstrom": [[2.009, 2.766, 14.482], [4.468, 4.656, 10.815], [10.319, 5.389, 14.031], [3.596, 3.694, 6.783], [5.059, 10.08, 8.603], [6.323, 4.074, 16.588], [9.12, 6.476, 13.758], [0.715, 9.83, 14.768], [3.136, 0.53, 12.431], [0.252, 8.892, 13.534], [6.963, 6.134, 8.37], [6.933, 4.547, 8.661], [10.118, 0.363, 11.226], [4.485, 0.013, 5.392], [6.855, 8.351, 14.781], [4.47, 0.942, 7.907], [8.957, 1.417, 11.587], [0.477, 1.61, 8.05], [4.698, 9.013, 7.455], [1.615, 8.083, 7.242], [9.638, 7.19, 17.551], [10.296, 5.808, 9.523], [4.222, 6.594, 6.736], [10.255, 3.795, 11.354], [7.747, 3.641, 10.998], [10.227, 4.294, 7.392], [6.672, 10.283, 8.769], [5.027, 8.73, 11.304], [1.976, 2.815, 12.866], [5.058, 1.201, 6.39], [7.277, 3.202, 15.379], [3.952, 9.093, 5.991], [9.836, 10.263, 9.784], [4.401, 7.62, 5.455], [2.312, 8.982, 6.033], [0.42, 6.954, 7.169], [7.896, 4.526, 17.152], [8.428, 6.353, 7.668], [4.304, 3.34, 9.857], [5.656, 6.439, 7.478], [10.087, 9.701, 12.333], [4.059, 3.789, 8.33], [2.371, 1.715, 11.717], [3.236, 2.37, 10.542], [7.14, 3.224, 9.547], [4.502, 2.638, 5.939], [7.608, 0.792, 7.87], [0.862, 3.185, 7.867], [8.03, 2.126, 8.742], [7.3, 7.118, 11.381], [1.017, 1.131, 11.096], [0.686, 4.756, 10.42], [9.959, 5.845, 7.908], [2.048, 3.235, 6.767], [8.667, 6.802, 12.198], [10.395, 0.1, 8.304], [7.154, 6.779, 9.836], [1.39, 3.783, 9.294], [3.802, 5.15, 6.134], [4.562, 9.733, 10.112], [4.626, 8.921, 12.854], [8.996, 0.065, 7.441], [2.49, 4.267, 14.883], [4.608, 5.955, 11.711], [0.916, 9.347, 8.043], [8.965, 3.013, 11.859], [5.712, 2.553, 9.88], [4.385, 7.29, 10.84], [6.688, 1.162, 6.554], [1.67, 5.449, 11.489], [2.917, 7.122, 7.651], [6.208, 6.171, 12.266], [3.968, 10.3, 20.8], [9.131, 2.158, 16.998], [2.616, 8.061, 20.765], [6.757, 0.346, 24.608], [5.995, 6.64, 14.424], [7.641, 6.491, 19.039], [8.686, 6.122, 22.967], [6.233, 1.385, 19.542], [0.067, 4.404, 17.084], [9.951, 4.082, 22.226], [5.895, 1.153, 13.59], [7.901, 2.479, 18.824], [2.302, 6.585, 19.488], [4.766, 7.196, 15.951], [10.232, 0.709, 16.143], [5.89, 5.594, 19.656], [10.497, 2.374, 20.918], [5.284, 5.922, 23.477], [0.373, 6.014, 19.686], [5.662, 2.318, 21.586], [5.451, 4.802, 15.299], [3.597, 9.514, 23.435], [5.603, 9.953, 19.756], [10.341, 5.996, 21.706], [7.623, 7.7, 22.261], [4.069, 2.68, 20.315], [4.087, 0.474, 18.265], [3.022, 1.568, 14.937], [6.669, 4.924, 24.451], [9.176, 7.571, 20.871], [0.389, 7.623, 22.731], [5.517, 9.965, 23.417], [4.34, 0.087, 13.903], [10.344, 9.308, 19.606], [7.43, 2.789, 22.518], [6.134, 6.354, 21.61], [6.586, 3.813, 19.997], [7.146, 8.829, 20.334], [2.009, 2.585, 22.352], [4.676, 8.365, 18.784], [2.761, 0.657, 22.18], [6.082, 7.993, 23.587], [4.155, 9.933, 15.857], [9.305, 5.424, 18.447], [3.891, 5.5, 20.08], [6.402, 0.378, 21.8], [4.642, 4.209, 22.454], [6.8, 9.302, 17.48], [3.53, 6.654, 23.979], [2.913, 4.039, 21.42], [2.059, 7.987, 18.092], [8.656, 8.449, 18.919], [8.565, 9.38, 22.878], [9.909, 0.914, 22.322], [1.459, 3.554, 19.864], [8.921, 2.509, 24.557], [9.055, 1.326, 19.845], [1.857, 5.748, 21.945], [4.477, 1.4, 23.004], [3.608, 5.514, 16.21], [2.509, 5.345, 17.806], [8.199, 1.038, 23.438], [1.411, 0.204, 17.195], [10.219, 9.454, 21.661], [8.323, 4.165, 23.652], [9.259, 3.784, 19.61], [1.388, 0.88, 20.516], [5.985, 2.654, 17.383], [2.48, 7.781, 22.735], [1.475, 9.712, 22.483], [9.248, 3.81, 15.571], [1.838, 5.958, 13.462], [5.347, 5.059, 17.66], [3.092, 0.863, 16.703], [4.597, 2.269, 18.593], [9.641, 7.923, 14.348], [1.601, 3.744, 18.057], [6.678, 8.607, 11.442], [3.949, 6.005, 13.199], [3.014, 2.695, 17.428], [2.247, 9.848, 19.278], [7.785, 9.445, 15.887], [8.734, 3.035, 13.477], [1.326, 7.821, 13.018], [2.165, 6.726, 15.366], [5.019, 8.713, 17.024], [8.437, 0.43, 14.931], [7.908, 5.834, 14.614], [9.35, 9.581, 16.97], [0.775, 8.113, 16.453], [0.504, 2.469, 15.118], [7.42, 1.795, 14.205]]}, "structure_after_r2SCAN": {"cell_angstrom": [10.5, 10.5, 30.0], "elements": "Si O O Si Si Si Si O O Si Si O Si O O O O O O Si O O Si O O O O Si O Si O Si O O O O O O Si O O O Si O Si O Si Si O Si O Si Si O O Si O O O O O O O Si O Si O O O O O O O O O O Hf O O O O O O Hf Hf O Hf Hf Hf Hf O Hf O O Hf Hf Hf O O O O O O Hf Hf O O O O O O O Hf O O Hf O O O O O Hf O Hf O O O O O O O Hf O Hf O Hf Hf O O O Hf O Hf Hf O Ga Ga O Ga O O O Y Ga O O O Ga O O O Y O Ga", "tags": "11100111110010101000110110011010100010101011100001110010100110110111010111121121121111111211121121112122112111212211122121112212122112112111221111111111111111111111", "positions_angstrom": [[1.936, 2.938, 14.409], [4.464, 4.692, 10.792], [10.262, 5.545, 13.915], [3.596, 3.694, 6.783], [5.059, 10.08, 8.603], [6.167, 4.268, 16.491], [9.054, 6.622, 13.699], [0.637, 9.994, 14.693], [3.002, 0.559, 12.427], [0.182, 9.037, 13.475], [6.963, 6.134, 8.37], [6.933, 4.547, 8.661], [10.055, 0.468, 11.189], [4.485, 0.013, 5.392], [6.8, 8.516, 14.689], [4.47, 0.942, 7.907], [8.912, 1.542, 11.517], [0.477, 1.61, 8.05], [4.698, 9.013, 7.455], [1.615, 8.083, 7.242], [9.48, 7.432, 17.46], [10.298, 5.832, 9.507], [4.222, 6.594, 6.736], [10.242, 3.892, 11.352], [7.727, 3.735, 10.963], [10.227, 4.294, 7.392], [6.672, 10.283, 8.769], [4.96, 8.787, 11.292], [1.933, 2.919, 12.792], [5.058, 1.201, 6.39], [7.13, 3.381, 15.289], [3.952, 9.093, 5.991], [9.816, 10.292, 9.773], [4.401, 7.62, 5.455], [2.312, 8.982, 6.033], [0.42, 6.954, 7.169], [7.727, 4.714, 17.072], [8.428, 6.353, 7.668], [4.305, 3.355, 9.863], [5.656, 6.439, 7.478], [9.957, 9.835, 12.308], [4.059, 3.789, 8.33], [2.309, 1.776, 11.692], [3.237, 2.382, 10.534], [7.134, 3.23, 9.544], [4.502, 2.638, 5.939], [7.608, 0.792, 7.87], [0.862, 3.185, 7.867], [8.03, 2.126, 8.742], [7.242, 7.203, 11.339], [0.953, 1.231, 11.042], [0.701, 4.799, 10.403], [9.959, 5.845, 7.908], [2.048, 3.235, 6.767], [8.617, 6.933, 12.138], [10.395, 0.1, 8.304], [7.118, 6.839, 9.799], [1.39, 3.783, 9.294], [3.802, 5.15, 6.134], [4.509, 9.793, 10.097], [4.568, 8.978, 12.844], [8.996, 0.065, 7.441], [2.407, 4.449, 14.78], [4.558, 6.014, 11.665], [0.916, 9.347, 8.043], [8.938, 3.125, 11.839], [5.71, 2.559, 9.886], [4.337, 7.35, 10.787], [6.688, 1.162, 6.554], [1.694, 5.537, 11.419], [2.917, 7.122, 7.651], [6.157, 6.25, 12.211], [3.771, 10.553, 20.713], [9.021, 2.373, 16.887], [2.445, 8.314, 20.667], [6.553, 0.628, 24.509], [5.894, 6.835, 14.357], [7.468, 6.743, 18.923], [8.483, 6.405, 22.868], [6.054, 1.666, 19.46], [-0.094, 4.655, 16.983], [9.747, 4.364, 22.127], [5.766, 1.272, 13.542], [7.724, 2.741, 18.727], [2.099, 6.829, 19.41], [4.666, 7.393, 15.876], [10.128, 0.913, 16.041], [5.697, 5.883, 19.562], [10.303, 2.658, 20.832], [5.081, 6.205, 23.378], [0.16, 6.288, 19.591], [5.462, 2.615, 21.503], [5.335, 5.001, 15.205], [3.394, 9.796, 23.336], [5.42, 10.235, 19.69], [10.134, 6.279, 21.618], [7.42, 7.983, 22.162], [3.867, 2.949, 20.227], [3.936, 0.722, 18.2], [2.964, 1.755, 14.875], [6.465, 5.206, 24.352], [8.974, 7.836, 20.774], [0.185, 7.906, 22.632], [5.313, 10.247, 23.318], [4.242, 0.178, 13.88], [10.184, 9.558, 19.527], [7.227, 3.071, 22.419], [5.928, 6.64, 21.5], [6.389, 4.106, 19.896], [6.984, 9.12, 20.23], [1.805, 2.868, 22.253], [4.586, 8.573, 18.732], [2.557, 0.94, 22.081], [5.879, 8.275, 23.488], [4.022, 10.094, 15.822], [9.123, 5.672, 18.347], [3.699, 5.757, 19.97], [6.199, 0.66, 21.701], [4.439, 4.492, 22.355], [6.686, 9.528, 17.367], [3.327, 6.936, 23.88], [2.714, 4.322, 21.339], [1.924, 8.237, 18.013], [8.488, 8.701, 18.825], [8.362, 9.662, 22.78], [9.706, 1.196, 22.224], [1.268, 3.852, 19.766], [8.718, 2.792, 24.458], [8.872, 1.583, 19.733], [1.654, 6.031, 21.846], [4.274, 1.682, 22.905], [3.49, 5.705, 16.142], [2.331, 5.608, 17.703], [7.995, 1.321, 23.339], [1.285, 0.445, 17.108], [10.013, 9.728, 21.58], [8.12, 4.448, 23.553], [9.063, 4.042, 19.519], [1.203, 1.179, 20.408], [5.802, 2.86, 17.275], [2.277, 8.064, 22.636], [1.272, 9.995, 22.384], [9.109, 3.989, 15.501], [1.767, 6.138, 13.391], [5.179, 5.266, 17.563], [2.976, 1.085, 16.638], [4.427, 2.538, 18.518], [9.587, 8.06, 14.292], [1.442, 3.999, 17.958], [6.608, 8.684, 11.393], [3.881, 6.13, 13.132], [2.859, 2.951, 17.337], [2.042, 10.106, 19.205], [7.69, 9.644, 15.792], [8.656, 3.167, 13.437], [1.248, 7.988, 12.899], [2.076, 6.936, 15.264], [4.913, 8.894, 16.977], [8.335, 0.621, 14.832], [7.839, 5.994, 14.556], [9.241, 9.803, 16.877], [0.648, 8.3, 16.379], [0.43, 2.657, 15.031], [7.28, 1.965, 14.148]]}, "run_times": ["melt and quench of 2 cells with the learned potential PET-MAD, 64 runs (164 atoms): 2,656 to 9,174 s each on 4 vCPUs (AMD EPYC, Intel Xeon).", "r²SCAN relaxation, 128 runs (164 atoms): 116 to 869 s each on 16 vCPUs (AMD EPYC, Intel Xeon).", "HSE06 single point, 4 runs (164 atoms): 796 to 1,583 s each on 16 vCPUs (Intel Xeon)."]}